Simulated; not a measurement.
{"formula": "RbBa2P5O15", "space_group": "Pc", "property": "an insulator's quasiparticle gap, as photoemission measures it", "method": {"name": "a repeat of G₀W₀, starting from the crystal as relaxed in r²SCAN", "program": "VASP 6.6.1", "settings": {"start": "r²SCAN"}, "as_run": ["G₀W₀ was repeated only on a coarser k-mesh and with the smaller bases, with no estimate of the repeat's own error. The corrections for finer meshes and for the largest basis are our DFT code's in both results, and are unchecked."], "by_quantity": ["band gap, least direct gap: G₀W₀ from r²SCAN"], "the_first_calculation_in_general": "One step of many-body perturbation theory corrects a starting functional's band edges for screened exchange and correlation. Excitons, phonons and spin–orbit coupling, which usually lower absorption edges, are left out. Started from r²SCAN it averaged 0.1 eV above 24 simple solids' measured gaps, and started from HSE06 0.3, scattering by 0.2. From r²SCAN, shallow filled d levels left gaps too narrow, by 1.4 eV in CuCl and 0.5 in ZnO, probably partly because our basis is incomplete. Our DFT code calculates the quasiparticle levels. Our own scripts extrapolate them in plane waves and k-points, interpolate the corrections onto the crystal's denser bands, and for heavy atoms may estimate spin–orbit coupling from its effect in r²SCAN."}, "caution": "Some of these results are doubtful; see the notes after them.", "values": {"band_gap_by_G₀W₀_from_r²SCAN_in_eV": 8.77, "least_direct_gap_by_G₀W₀_from_r²SCAN_in_eV": 8.78, "excess_of_the_least_direct_gap_over_the_band_gap_by_G₀W₀_from_r²SCAN_in_eV": 0.01}, "structure": {"cell": {"a": 8.716, "b": 7.334, "c": 13.935, "beta": 128.48}, "sites": [["Rb", "2a", 0, 0.1412, 0.0004], ["Ba", "2a", 0.1829, 0.3402, 0.3788], ["Ba", "2a", 0.5922, 0.3707, 0.2904], ["P", "2a", 0.0921, 0.3933, 0.6082], ["P", "2a", 0.3924, 0.158, 0.985], ["P", "2a", 0.4161, 0.152, 0.7836], ["P", "2a", 0.7601, 0.3456, 0.6195], ["P", "2a", 0.8058, 0.0494, 0.1866], ["O", "2a", 0.1987, 0.455, 0.1986], ["O", "2a", 0.2353, 0.2242, 0.646], ["O", "2a", 0.2953, 0.013, 0.4789], ["O", "2a", 0.3289, 0.2117, 0.8533], ["O", "2a", 0.361, 0.3239, 0.0338], ["O", "2a", 0.4242, 0.049, 0.2773], ["O", "2a", 0.5777, 0.3591, 0.4899], ["O", "2a", 0.5896, 0.2674, 0.8291], ["O", "2a", 0.621, 0.1231, 0.0555], ["O", "2a", 0.7587, 0.1634, 0.6816], ["O", "2a", 0.8112, 0.1244, 0.2882], ["O", "2a", 0.8167, 0.4961, 0.7075], ["O", "2a", 0.9364, 0.2987, 0.616], ["O", "2a", 0.979, 0.0825, 0.1922], ["O", "2a", 0.9947, 0.435, 0.4769]], "relaxed_in": "r²SCAN", "starting_structure": "a measured one from the Crystallography Open Database"}, "notes_on_the_results": {"notes": ["VASP repeated G₀W₀ from r²SCAN on the ground state's structure, with its own PAW files, on 2 k-points. A band edge lies off that mesh, so the two codes are taken to differ there as they do on it. VASP also repeated the runs that extrapolate the basis, up to a cutoff of 165 eV in the screening, on a coarse mesh. The corrections for finer meshes and higher cutoffs are our DFT code's.", "Band gap by G₀W₀: 8.77 eV with VASP's runs in place of those of our DFT code, against 8.80 from our DFT code alone. The least direct gap is 8.78 eV, against 8.81.", "G₀W₀ was repeated only on a coarser k-mesh and with the smaller bases, with no estimate of the repeat's own error. The corrections for finer meshes and for the largest basis are our DFT code's in both results, and are unchecked."]}, "run_times": {"this_calculation": ["VASP, G₀W₀@r²SCAN quasiparticle energies with their ground state, 3 runs (46 atoms, 2 k-points): from 42 min (1,740 bands, 100 eV screening cutoff) to 68 min (3,480 bands, 165 eV screening cutoff) on 60 vCPUs, summing to 2.6 h."]}}